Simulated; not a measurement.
{"material": "amorphous Ca₀.₉B₀.₁O₁.₀₅ on GaN", "family": "amorphous insulators on GaN and silicon carbide", "design": {"channel": "GaN", "host": "Ca", "guest": "B", "share": 0.1, "nitrogen": 0}, "what": "one periodic stack of amorphous Ca₀.₉B₀.₁O₁.₀₅ and GaN(0001), with two interfaces", "formula": "Ca53Ga120B6H18N120O71", "method": "Quenched from the melt with the learned potential PET-MAD, and partly relaxed in r²SCAN with the channel's inner planes held. The barriers use this stack's line-up, HSE06 edges for the channel, and dielectric-dependent PBE0 edges for the vibrating glass. The channel is two mirrored halves, whose backs are capped with hydrogen and face each other across a gap.", "check_against_measurements": {"summary": "Barriers for holes were compared with 18 photoemission values from three groups, mostly of simple oxides on GaN. A change of insulator within one group's values was 0.63 eV off, against 1.03 eV for predicting no change, but among the metal oxides alone it was hardly better than predicting no change. Barriers for electrons failed the same check (1.6 eV off, no better than no change), and oxynitrides, the interface's own dipole and the other properties are unchecked.", "properties": {"barrier for holes": {"bar": "missed, with an error in a change of 0.63 eV, where 0.5 was allowed and predicting no change gives 1.03", "least_change_taken_as_resolved": "0.65 eV"}}, "failed": {"barrier for electrons": "an error in a change of 1.63 eV, against a bar of 0.50 and 1.60 for predicting no change"}}, "known_limit": "Against 12 measured cases on GaN and SiC, ten of this method's conduction edges were within about 0.8 eV, as often high as low. MgO's was about 3 eV too low, and that of an oxide of Al and Ti 1.5 eV too high. So a change in the barrier for electrons between insulators was no better than predicting none.", "caveats": ["By our own rule, a cell is partly crystallised if its cations' strongest Bragg peak is over half a perfect crystal's. Glassy ones have 0.15 to 0.4 of it, and some lie between.", "The hybrid's gaps of these glasses can miss those of real films by about 2 eV either way. Silica's is 9.9 eV against a measured 8.9 (Afanas'ev and Stesmans, 2000), and MgO's barriers on GaN are 2.3 eV for holes and 0.1 for electrons, against a measured 1.2 and 2.8 (Supardan and colleagues, 2019)."], "quench_ps": 13.8, "partly_crystallised": false, "strongest_bragg_peak_of_the_cations": 0.428, "barriers_ev": {"electrons": 1.924, "holes": 0.118}, "r2scan_gap_at_one_k_point_ev": 0.72, "largest_force_left_ev_angstrom": 0.18, "structure_from_learned_potential": {"lattice_angstrom": [[9.567, 5.524, 0.0], [-9.567, 5.524, 0.0], [0.0, 0.0, 56.3]], "sites_fractional": [["Ga", 0.0009, 0.5112, 0.4995], ["Ga", 0.1627, 0.8282, 0.4929], ["Ga", 0.0017, 0.9868, 0.5001], ["Ga", 0.146, 0.3165, 0.4979], ["Ga", 0.3373, 0.6516, 0.4996], ["Ga", 0.335, 0.1823, 0.5], ["Ga", 0.518, 0.5024, 0.4992], ["Ga", 0.671, 0.8476, 0.4996], ["Ga", 0.5016, 0.998, 0.4919], ["Ga", 0.6724, 0.3211, 0.5004], ["Ga", 0.8058, 0.647, 0.4977], ["Ga", 0.8574, 0.173, 0.4989], ["N", 0.1763, 0.6678, 0.4872], ["N", 0.3322, 0.0039, 0.4893], ["N", 0.1614, 0.1577, 0.487], ["N", 0.3328, 0.4816, 0.4882], ["N", 0.4952, 0.8273, 0.4869], ["N", 0.5096, 0.3313, 0.4874], ["N", 0.6618, 0.6791, 0.4855], ["N", 0.8436, 0.0019, 0.4872], ["N", 0.6761, 0.1583, 0.4865], ["N", 0.8277, 0.4935, 0.487], ["N", 0.9895, 0.8153, 0.4866], ["N", 0.0012, 0.348, 0.4854], ["Ga", 0.1676, 0.664, 0.4519], ["Ga", 0.3329, 0.0022, 0.4513], ["Ga", 0.1654, 0.1655, 0.4525], ["Ga", 0.3335, 0.4964, 0.453], ["Ga", 0.4998, 0.8298, 0.4518], ["Ga", 0.502, 0.3339, 0.4528], ["Ga", 0.6658, 0.6683, 0.4516], ["Ga", 0.8345, 0.0002, 0.4526], ["Ga", 0.6708, 0.1689, 0.4517], ["Ga", 0.8329, 0.499, 0.4525], ["Ga", 0.9963, 0.8315, 0.4517], ["Ga", 0.0001, 0.3352, 0.4516], ["N", 0.0, 0.5, 0.4409], ["N", 0.1667, 0.8333, 0.4409], ["N", 0.0, 0.0, 0.4409], ["N", 0.1667, 0.3333, 0.4409], ["N", 0.3333, 0.6667, 0.4409], ["N", 0.3333, 0.1667, 0.4409], ["N", 0.5, 0.5, 0.4409], ["N", 0.6667, 0.8333, 0.4409], ["N", 0.5, 0.0, 0.4409], ["N", 0.6667, 0.3333, 0.4409], ["N", 0.8333, 0.6667, 0.4409], ["N", 0.8333, 0.1667, 0.4409], ["Ga", 0.0, 0.5, 0.4061], ["Ga", 0.1667, 0.8333, 0.4061], ["Ga", 0.0, 0.0, 0.4061], ["Ga", 0.1667, 0.3333, 0.4061], ["Ga", 0.3333, 0.6667, 0.4061], ["Ga", 0.3333, 0.1667, 0.4061], ["Ga", 0.5, 0.5, 0.4061], ["Ga", 0.6667, 0.8333, 0.4061], ["Ga", 0.5, 0.0, 0.4061], ["Ga", 0.6667, 0.3333, 0.4061], ["Ga", 0.8333, 0.6667, 0.4061], ["Ga", 0.8333, 0.1667, 0.4061], ["N", 0.1667, 0.6667, 0.3947], ["N", 0.3333, 1.0, 0.3947], ["N", 0.1667, 0.1667, 0.3947], ["N", 0.3333, 0.5, 0.3947], ["N", 0.5, 0.8333, 0.3947], ["N", 0.5, 0.3333, 0.3947], ["N", 0.6667, 0.6667, 0.3947], ["N", 0.8333, 1.0, 0.3947], ["N", 0.6667, 0.1667, 0.3947], ["N", 0.8333, 0.5, 0.3947], ["N", 0.0, 0.8333, 0.3947], ["N", 1.0, 0.3333, 0.3947], ["Ga", 0.1667, 0.6667, 0.36], ["Ga", 0.3333, 1.0, 0.36], ["Ga", 0.1667, 0.1667, 0.36], ["Ga", 0.3333, 0.5, 0.36], ["Ga", 0.5, 0.8333, 0.36], ["Ga", 0.5, 0.3333, 0.36], ["Ga", 0.6667, 0.6667, 0.36], ["Ga", 0.8333, 1.0, 0.36], ["Ga", 0.6667, 0.1667, 0.36], ["Ga", 0.8333, 0.5, 0.36], ["Ga", 0.0, 0.8333, 0.36], ["Ga", 1.0, 0.3333, 0.36], ["N", 0.0, 0.5, 0.3486], ["N", 0.1667, 0.8333, 0.3486], ["N", 0.0, 0.0, 0.3486], ["N", 0.1667, 0.3333, 0.3486], ["N", 0.3333, 0.6667, 0.3486], ["N", 0.3333, 0.1667, 0.3486], ["N", 0.5, 0.5, 0.3486], ["N", 0.6667, 0.8333, 0.3486], ["N", 0.5, 0.0, 0.3486], ["N", 0.6667, 0.3333, 0.3486], ["N", 0.8333, 0.6667, 0.3486], ["N", 0.8333, 0.1667, 0.3486], ["Ga", 0.0, 0.5, 0.3138], ["Ga", 0.1667, 0.8333, 0.3138], ["Ga", 0.0, 0.0, 0.3138], ["Ga", 0.1667, 0.3333, 0.3138], ["Ga", 0.3333, 0.6667, 0.3138], ["Ga", 0.3333, 0.1667, 0.3138], ["Ga", 0.5, 0.5, 0.3138], ["Ga", 0.6667, 0.8333, 0.3138], ["Ga", 0.5, 0.0, 0.3138], ["Ga", 0.6667, 0.3333, 0.3138], ["Ga", 0.8333, 0.6667, 0.3138], ["Ga", 0.8333, 0.1667, 0.3138], ["N", 0.1667, 0.6667, 0.3025], ["N", 0.3333, 1.0, 0.3025], ["N", 0.1667, 0.1667, 0.3025], ["N", 0.3333, 0.5, 0.3025], ["N", 0.5, 0.8333, 0.3025], ["N", 0.5, 0.3333, 0.3025], ["N", 0.6667, 0.6667, 0.3025], ["N", 0.8333, 1.0, 0.3025], ["N", 0.6667, 0.1667, 0.3025], ["N", 0.8333, 0.5, 0.3025], ["N", 0.0, 0.8333, 0.3025], ["N", 1.0, 0.3333, 0.3025], ["H", 0.3333, 1.0, 0.2843], ["H", 0.1667, 0.1667, 0.2843], ["H", 0.3333, 0.5, 0.2843], ["H", 0.5, 0.8333, 0.2843], ["H", 0.6667, 0.6667, 0.2843], ["H", 0.6667, 0.1667, 0.2843], ["H", 0.8333, 0.5, 0.2843], ["H", 0.0, 0.8333, 0.2843], ["H", 1.0, 0.3333, 0.2843], ["Ga", 0.0073, 0.4938, 0.9977], ["Ga", 0.1573, 0.8236, 0.9978], ["Ga", 0.9973, 0.9963, 0.9986], ["Ga", 0.1657, 0.3288, 0.9985], ["Ga", 0.3335, 0.6678, 0.0015], ["Ga", 0.3392, 0.1625, 0.998], ["Ga", 0.4979, 0.4979, 0.9983], ["Ga", 0.6669, 0.834, 0.002], ["Ga", 0.5009, 0.9997, 0.003], ["Ga", 0.6704, 0.3361, 0.997], ["Ga", 0.8325, 0.667, 0.0082], ["Ga", 0.8337, 0.1645, 0.9991], ["N", 0.1651, 0.6633, 0.0111], ["N", 0.3277, 0.9917, 0.0107], ["N", 0.1696, 0.1625, 0.0099], ["N", 0.3322, 0.4989, 0.0108], ["N", 0.5001, 0.8317, 0.0135], ["N", 0.5028, 0.3329, 0.0102], ["N", 0.6635, 0.6648, 0.0118], ["N", 0.8337, 0.9984, 0.0118], ["N", 0.6678, 0.1704, 0.011], ["N", 0.8383, 0.5004, 0.0103], ["N", 0.0001, 0.8338, 0.0123], ["N", 0.0004, 0.3292, 0.0113], ["Ga", 0.166, 0.6663, 0.0457], ["Ga", 0.3317, 0.9991, 0.0457], ["Ga", 0.1677, 0.1666, 0.045], ["Ga", 0.3326, 0.4991, 0.0457], ["Ga", 0.4995, 0.8328, 0.0473], ["Ga", 0.5004, 0.3328, 0.0451], ["Ga", 0.6635, 0.666, 0.0471], ["Ga", 0.8343, 0.0008, 0.0461], ["Ga", 0.6679, 0.1681, 0.0458], ["Ga", 0.8341, 0.4967, 0.0462], ["Ga", 0.0031, 0.8366, 0.0469], ["Ga", 0.0007, 0.3329, 0.0456], ["N", 0.0, 0.5, 0.0575], ["N", 0.1667, 0.8333, 0.0575], ["N", 0.0, 0.0, 0.0575], ["N", 0.1667, 0.3333, 0.0575], ["N", 0.3333, 0.6667, 0.0575], ["N", 0.3333, 0.1667, 0.0575], ["N", 0.5, 0.5, 0.0575], ["N", 0.6667, 0.8333, 0.0575], ["N", 0.5, 0.0, 0.0575], ["N", 0.6667, 0.3333, 0.0575], ["N", 0.8333, 0.6667, 0.0575], ["N", 0.8333, 0.1667, 0.0575], ["Ga", 0.0, 0.5, 0.0923], ["Ga", 0.1667, 0.8333, 0.0923], ["Ga", 0.0, 0.0, 0.0923], ["Ga", 0.1667, 0.3333, 0.0923], ["Ga", 0.3333, 0.6667, 0.0923], ["Ga", 0.3333, 0.1667, 0.0923], ["Ga", 0.5, 0.5, 0.0923], ["Ga", 0.6667, 0.8333, 0.0923], ["Ga", 0.5, 0.0, 0.0923], ["Ga", 0.6667, 0.3333, 0.0923], ["Ga", 0.8333, 0.6667, 0.0923], ["Ga", 0.8333, 0.1667, 0.0923], ["N", 0.1667, 0.6667, 0.1036], ["N", 0.3333, 1.0, 0.1036], ["N", 0.1667, 0.1667, 0.1036], ["N", 0.3333, 0.5, 0.1036], ["N", 0.5, 0.8333, 0.1036], ["N", 0.5, 0.3333, 0.1036], ["N", 0.6667, 0.6667, 0.1036], ["N", 0.8333, 1.0, 0.1036], ["N", 0.6667, 0.1667, 0.1036], ["N", 0.8333, 0.5, 0.1036], ["N", 0.0, 0.8333, 0.1036], ["N", 1.0, 0.3333, 0.1036], ["Ga", 0.1667, 0.6667, 0.1384], ["Ga", 0.3333, 1.0, 0.1384], ["Ga", 0.1667, 0.1667, 0.1384], ["Ga", 0.3333, 0.5, 0.1384], ["Ga", 0.5, 0.8333, 0.1384], ["Ga", 0.5, 0.3333, 0.1384], ["Ga", 0.6667, 0.6667, 0.1384], ["Ga", 0.8333, 1.0, 0.1384], ["Ga", 0.6667, 0.1667, 0.1384], ["Ga", 0.8333, 0.5, 0.1384], ["Ga", 0.0, 0.8333, 0.1384], ["Ga", 1.0, 0.3333, 0.1384], ["N", 0.0, 0.5, 0.1498], ["N", 0.1667, 0.8333, 0.1498], ["N", 0.0, 0.0, 0.1498], ["N", 0.1667, 0.3333, 0.1498], ["N", 0.3333, 0.6667, 0.1498], ["N", 0.3333, 0.1667, 0.1498], ["N", 0.5, 0.5, 0.1498], ["N", 0.6667, 0.8333, 0.1498], ["N", 0.5, 0.0, 0.1498], ["N", 0.6667, 0.3333, 0.1498], ["N", 0.8333, 0.6667, 0.1498], ["N", 0.8333, 0.1667, 0.1498], ["Ga", 0.0, 0.5, 0.1845], ["Ga", 0.1667, 0.8333, 0.1845], ["Ga", 0.0, 0.0, 0.1845], ["Ga", 0.1667, 0.3333, 0.1845], ["Ga", 0.3333, 0.6667, 0.1845], ["Ga", 0.3333, 0.1667, 0.1845], ["Ga", 0.5, 0.5, 0.1845], ["Ga", 0.6667, 0.8333, 0.1845], ["Ga", 0.5, 0.0, 0.1845], ["Ga", 0.6667, 0.3333, 0.1845], ["Ga", 0.8333, 0.6667, 0.1845], ["Ga", 0.8333, 0.1667, 0.1845], ["N", 0.1667, 0.6667, 0.1959], ["N", 0.3333, 1.0, 0.1959], ["N", 0.1667, 0.1667, 0.1959], ["N", 0.3333, 0.5, 0.1959], ["N", 0.5, 0.8333, 0.1959], ["N", 0.5, 0.3333, 0.1959], ["N", 0.6667, 0.6667, 0.1959], ["N", 0.8333, 1.0, 0.1959], ["N", 0.6667, 0.1667, 0.1959], ["N", 0.8333, 0.5, 0.1959], ["N", 0.0, 0.8333, 0.1959], ["N", 1.0, 0.3333, 0.1959], ["H", 0.3333, 1.0, 0.214], ["H", 0.1667, 0.1667, 0.214], ["H", 0.3333, 0.5, 0.214], ["H", 0.5, 0.8333, 0.214], ["H", 0.6667, 0.6667, 0.214], ["H", 0.6667, 0.1667, 0.214], ["H", 0.8333, 0.5, 0.214], ["H", 0.0, 0.8333, 0.214], ["H", 1.0, 0.3333, 0.214], ["O", 0.4834, 0.0112, 0.9209], ["O", 0.1736, 0.4178, 0.9144], ["Ca", 0.9912, 0.3141, 0.9423], ["Ca", 0.939, 0.6957, 0.696], ["Ca", 0.6243, 0.9664, 0.8987], ["Ca", 0.1656, 0.146, 0.747], ["Ca", 0.9118, 0.8588, 0.764], ["O", 0.6257, 0.8317, 0.9691], ["O", 0.0262, 0.8936, 0.669], ["Ca", 0.8931, 0.0133, 0.5532], ["Ca", 0.1166, 0.4512, 0.6506], ["B", 0.2057, 0.3127, 0.9153], ["O", 0.1187, 0.4554, 0.5746], ["B", 0.3234, 0.2851, 0.6941], ["O", 0.6758, 0.9011, 0.5306], ["Ca", 0.5572, 0.3441, 0.553], ["O", 0.2786, 0.5214, 0.7702], ["Ca", 0.0095, 0.5699, 0.6005], ["Ca", 0.2531, 0.7012, 0.6935], ["O", 0.0086, 0.2315, 0.6658], ["O", 0.3499, 0.2421, 0.6719], ["O", 0.4589, 0.7735, 0.716], ["O", 0.6731, 0.5564, 0.6648], ["O", 0.7891, 0.7912, 0.5747], ["O", 0.1089, 0.2714, 0.7764], ["Ca", 0.716, 0.9141, 0.7235], ["O", 0.0324, 0.1282, 0.8433], ["O", 0.4277, 0.4061, 0.7042], ["O", 0.7617, 0.0972, 0.7017], ["O", 0.2008, 0.1971, 0.7057], ["Ca", 0.2167, 0.0285, 0.554], ["O", 0.3353, 0.341, 0.9238], ["Ca", 0.3364, 0.5666, 0.6006], ["O", 0.3738, 0.7193, 0.9679], ["B", 0.7094, 0.6177, 0.727], ["Ca", 0.4531, 0.1185, 0.6449], ["O", 0.9034, 0.9731, 0.7963], ["O", 0.6749, 0.7819, 0.9178], ["Ca", 0.4789, 0.6895, 0.7544], ["Ca", 0.0043, 0.8999, 0.6008], ["O", 0.1187, 0.1353, 0.5753], ["O", 0.4483, 0.1164, 0.5721], ["Ca", 0.7717, 0.1064, 0.6603], ["Ca", 0.5335, 0.659, 0.6904], ["O", 0.3485, 0.9117, 0.67], ["Ca", 0.5855, 0.028, 0.5543], ["O", 0.8276, 0.1529, 0.9673], ["O", 0.6804, 0.2627, 0.5306], ["O", 0.6957, 0.3622, 0.9645], ["Ca", 0.6585, 0.1555, 0.9452], ["Ca", 0.9883, 0.1937, 0.7044], ["B", 0.5047, 0.8374, 0.9685], ["Ca", 0.1035, 0.1143, 0.649], ["O", 0.0037, 0.2266, 0.5246], ["O", 0.233, 0.6905, 0.6192], ["O", 0.1148, 0.7956, 0.9662], ["Ca", 0.3311, 0.5192, 0.9468], ["O", 0.7401, 0.5982, 0.9273], ["O", 0.6682, 0.5572, 0.5244], ["Ca", 0.5173, 0.361, 0.945], ["Ca", 0.8099, 0.4663, 0.6475], ["Ca", 0.8914, 0.3559, 0.5533], ["O", 0.1208, 0.7992, 0.5712], ["O", 0.5098, 0.9659, 0.97], ["Ca", 0.8491, 0.0945, 0.7713], ["O", 0.6454, 0.2264, 0.6675], ["O", 0.0071, 0.5609, 0.5307], ["Ca", 0.1269, 0.7929, 0.6455], ["Ca", 0.2159, 0.6649, 0.5545], ["O", 0.7489, 0.9983, 0.8671], ["Ca", 0.6814, 0.239, 0.6024], ["O", 0.9799, 0.9761, 0.9666], ["Ca", 0.8289, 0.9627, 0.8349], ["Ca", 0.5041, 0.3613, 0.7408], ["Ca", 0.2852, 0.9168, 0.7448], ["O", 0.5538, 0.6696, 0.6193], ["O", 0.9369, 0.0419, 0.7395], ["O", 0.3405, 0.5863, 0.6668], ["O", 0.7897, 0.1328, 0.5751], ["O", 0.3359, 0.2323, 0.531], ["O", 0.0115, 0.9325, 0.5305], ["Ca", 0.5386, 0.0341, 0.6988], ["Ca", 0.6774, 0.5702, 0.6002], ["O", 0.3609, 0.1481, 0.9653], ["Ca", 0.2318, 0.3489, 0.5534], ["O", 0.7659, 0.7371, 0.7133], ["O", 0.3395, 0.3426, 0.7646], ["O", 0.1418, 0.9593, 0.7649], ["O", 0.1674, 0.3265, 0.9661], ["Ca", 0.7966, 0.7904, 0.6505], ["O", 0.7904, 0.4687, 0.5749], ["O", 0.9031, 0.3637, 0.6214], ["O", 0.906, 0.6813, 0.6215], ["O", 0.7268, 0.5066, 0.7202], ["O", 0.4562, 0.8066, 0.5738], ["O", 0.6324, 0.6071, 0.7469], ["O", 0.0254, 0.5879, 0.6693], ["O", 0.4203, 0.118, 0.7225], ["Ca", 0.0045, 0.2358, 0.6024], ["O", 0.5521, 0.3394, 0.6199], ["O", 0.2344, 0.348, 0.6223], ["O", 0.9028, 0.0033, 0.6222], ["O", 0.0096, 0.4889, 0.9654], ["O", 0.2319, 0.0162, 0.6213], ["O", 0.0999, 0.1737, 0.9135], ["O", 0.5563, 0.0122, 0.621], ["B", 0.2433, 0.3867, 0.771], ["Ca", 0.9019, 0.6854, 0.5528], ["Ca", 0.9085, 0.6015, 0.9553], ["Ca", 0.4517, 0.4645, 0.6454], ["Ca", 0.1145, 0.1375, 0.8075], ["Ca", 0.4513, 0.7945, 0.6456], ["O", 0.5018, 0.5115, 0.9665], ["Ca", 0.3224, 0.9344, 0.9479], ["Ca", 0.9579, 0.1548, 0.8814], ["Ca", 0.3357, 0.2363, 0.6007], ["Ca", 0.5568, 0.6925, 0.5535], ["Ca", 0.8151, 0.9767, 0.9458], ["Ca", 0.3464, 0.9071, 0.5976], ["O", 0.8074, 0.1325, 0.9187], ["O", 0.15, 0.8036, 0.7144], ["O", 0.6504, 0.8582, 0.6658], ["B", 0.7035, 0.6876, 0.9226], ["Ca", 0.6786, 0.902, 0.6032], ["O", 0.4447, 0.46, 0.5728], ["Ca", 0.1726, 0.1431, 0.9498], ["Ca", 0.2275, 0.0021, 0.6932], ["O", 0.6481, 0.9103, 0.7612], ["O", 0.3482, 0.615, 0.5307], ["Ca", 0.601, 0.3691, 0.6888]]}, "structure_after_r2scan": {"lattice_angstrom": [[9.567, 5.524, 0.0], [-9.567, 5.524, 0.0], [0.0, 0.0, 56.3]], "sites_fractional": [["Ga", 0.9989, 0.514, 0.4997], ["Ga", 0.1612, 0.8296, 0.4935], ["Ga", 0.9995, 0.9901, 0.5006], ["Ga", 0.1454, 0.3189, 0.4986], ["Ga", 0.3345, 0.6551, 0.5], ["Ga", 0.3336, 0.1872, 0.5006], ["Ga", 0.5174, 0.5062, 0.4995], ["Ga", 0.6696, 0.8518, 0.4998], ["Ga", 0.5026, 0.0002, 0.493], ["Ga", 0.6697, 0.3247, 0.5009], ["Ga", 0.8053, 0.6496, 0.4982], ["Ga", 0.8564, 0.176, 0.4993], ["N", 0.1741, 0.6695, 0.487], ["N", 0.3322, 0.0064, 0.4899], ["N", 0.1598, 0.16, 0.4871], ["N", 0.3322, 0.4855, 0.4888], ["N", 0.4936, 0.8291, 0.4868], ["N", 0.5081, 0.3347, 0.4875], ["N", 0.662, 0.6823, 0.4856], ["N", 0.8424, 0.0051, 0.4872], ["N", 0.6756, 0.1624, 0.4871], ["N", 0.8258, 0.4958, 0.4871], ["N", 0.9889, 0.8189, 0.4871], ["N", 0.0009, 0.3505, 0.4855], ["Ga", 0.1675, 0.6645, 0.4522], ["Ga", 0.3331, 0.0025, 0.4518], ["Ga", 0.1651, 0.1657, 0.4527], ["Ga", 0.3333, 0.4967, 0.4535], ["Ga", 0.4995, 0.8302, 0.4521], ["Ga", 0.502, 0.3344, 0.453], ["Ga", 0.6658, 0.6688, 0.4519], ["Ga", 0.8345, 0.0006, 0.4528], ["Ga", 0.6709, 0.1692, 0.4522], ["Ga", 0.8325, 0.4992, 0.4527], ["Ga", 0.9959, 0.8316, 0.4522], ["Ga", 0.0001, 0.3357, 0.4519], ["N", 0.0, 0.5, 0.4409], ["N", 0.1667, 0.8333, 0.4409], ["N", 0.0, 0.0, 0.4409], ["N", 0.1667, 0.3333, 0.4409], ["N", 0.3333, 0.6667, 0.4409], ["N", 0.3333, 0.1667, 0.4409], ["N", 0.5, 0.5, 0.4409], ["N", 0.6667, 0.8333, 0.4409], ["N", 0.5, 0.0, 0.4409], ["N", 0.6667, 0.3333, 0.4409], ["N", 0.8333, 0.6667, 0.4409], ["N", 0.8333, 0.1667, 0.4409], ["Ga", 0.0, 0.5, 0.4061], ["Ga", 0.1667, 0.8333, 0.4061], ["Ga", 0.0, 0.0, 0.4061], ["Ga", 0.1667, 0.3333, 0.4061], ["Ga", 0.3333, 0.6667, 0.4061], ["Ga", 0.3333, 0.1667, 0.4061], ["Ga", 0.5, 0.5, 0.4061], ["Ga", 0.6667, 0.8333, 0.4061], ["Ga", 0.5, 0.0, 0.4061], ["Ga", 0.6667, 0.3333, 0.4061], ["Ga", 0.8333, 0.6667, 0.4061], ["Ga", 0.8333, 0.1667, 0.4061], ["N", 0.1667, 0.6667, 0.3947], ["N", 0.3333, 1.0, 0.3947], ["N", 0.1667, 0.1667, 0.3947], ["N", 0.3333, 0.5, 0.3947], ["N", 0.5, 0.8333, 0.3947], ["N", 0.5, 0.3333, 0.3947], ["N", 0.6667, 0.6667, 0.3947], ["N", 0.8333, 1.0, 0.3947], ["N", 0.6667, 0.1667, 0.3947], ["N", 0.8333, 0.5, 0.3947], ["N", 0.0, 0.8333, 0.3947], ["N", 1.0, 0.3333, 0.3947], ["Ga", 0.1667, 0.6667, 0.36], ["Ga", 0.3333, 1.0, 0.36], ["Ga", 0.1667, 0.1667, 0.36], ["Ga", 0.3333, 0.5, 0.36], ["Ga", 0.5, 0.8333, 0.36], ["Ga", 0.5, 0.3333, 0.36], ["Ga", 0.6667, 0.6667, 0.36], ["Ga", 0.8333, 1.0, 0.36], ["Ga", 0.6667, 0.1667, 0.36], ["Ga", 0.8333, 0.5, 0.36], ["Ga", 0.0, 0.8333, 0.36], ["Ga", 1.0, 0.3333, 0.36], ["N", 0.0, 0.5, 0.3486], ["N", 0.1667, 0.8333, 0.3486], ["N", 0.0, 0.0, 0.3486], ["N", 0.1667, 0.3333, 0.3486], ["N", 0.3333, 0.6667, 0.3486], ["N", 0.3333, 0.1667, 0.3486], ["N", 0.5, 0.5, 0.3486], ["N", 0.6667, 0.8333, 0.3486], ["N", 0.5, 0.0, 0.3486], ["N", 0.6667, 0.3333, 0.3486], ["N", 0.8333, 0.6667, 0.3486], ["N", 0.8333, 0.1667, 0.3486], ["Ga", 0.0, 0.5, 0.3138], ["Ga", 0.1667, 0.8333, 0.3138], ["Ga", 0.0, 0.0, 0.3138], ["Ga", 0.1667, 0.3333, 0.3138], ["Ga", 0.3333, 0.6667, 0.3138], ["Ga", 0.3333, 0.1667, 0.3138], ["Ga", 0.5, 0.5, 0.3138], ["Ga", 0.6667, 0.8333, 0.3138], ["Ga", 0.5, 0.0, 0.3138], ["Ga", 0.6667, 0.3333, 0.3138], ["Ga", 0.8333, 0.6667, 0.3138], ["Ga", 0.8333, 0.1667, 0.3138], ["N", 0.1667, 0.6667, 0.3025], ["N", 0.3333, 1.0, 0.3025], ["N", 0.1667, 0.1667, 0.3025], ["N", 0.3333, 0.5, 0.3025], ["N", 0.5, 0.8333, 0.3025], ["N", 0.5, 0.3333, 0.3025], ["N", 0.6667, 0.6667, 0.3025], ["N", 0.8333, 1.0, 0.3025], ["N", 0.6667, 0.1667, 0.3025], ["N", 0.8333, 0.5, 0.3025], ["N", 0.0, 0.8333, 0.3025], ["N", 1.0, 0.3333, 0.3025], ["H", 0.3333, 1.0, 0.2843], ["H", 0.1667, 0.1667, 0.2843], ["H", 0.3333, 0.5, 0.2843], ["H", 0.5, 0.8333, 0.2843], ["H", 0.6667, 0.6667, 0.2843], ["H", 0.6667, 0.1667, 0.2843], ["H", 0.8333, 0.5, 0.2843], ["H", 0.0, 0.8333, 0.2843], ["H", 1.0, 0.3333, 0.2843], ["Ga", 0.0076, 0.494, 0.998], ["Ga", 0.1598, 0.8253, 0.9977], ["Ga", 0.9979, 0.9971, 0.9981], ["Ga", 0.1667, 0.3297, 0.9984], ["Ga", 0.3343, 0.6679, 0.0015], ["Ga", 0.3396, 0.1637, 0.9982], ["Ga", 0.4992, 0.4975, 0.9982], ["Ga", 0.6685, 0.8348, 0.0016], ["Ga", 0.5014, 0.9997, 0.0029], ["Ga", 0.671, 0.3378, 0.9977], ["Ga", 0.834, 0.6678, 0.0079], ["Ga", 0.8365, 0.1654, 0.9994], ["N", 0.1666, 0.6644, 0.0111], ["N", 0.3295, 0.993, 0.0108], ["N", 0.1699, 0.1631, 0.01], ["N", 0.3338, 0.4996, 0.0108], ["N", 0.5016, 0.8323, 0.0133], ["N", 0.5031, 0.3331, 0.0106], ["N", 0.6649, 0.6655, 0.0116], ["N", 0.8347, 0.9982, 0.0118], ["N", 0.6687, 0.1701, 0.0109], ["N", 0.8397, 0.5014, 0.0108], ["N", 0.0018, 0.8349, 0.012], ["N", 0.0024, 0.3304, 0.0116], ["Ga", 0.1662, 0.6665, 0.0456], ["Ga", 0.3319, 0.9993, 0.0456], ["Ga", 0.1675, 0.1667, 0.0449], ["Ga", 0.3326, 0.4991, 0.0455], ["Ga", 0.4997, 0.833, 0.0471], ["Ga", 0.5001, 0.3328, 0.0452], ["Ga", 0.6635, 0.6661, 0.0468], ["Ga", 0.8345, 0.0007, 0.046], ["Ga", 0.6678, 0.168, 0.0457], ["Ga", 0.8343, 0.497, 0.0462], ["Ga", 0.0034, 0.837, 0.0466], ["Ga", 0.001, 0.333, 0.0457], ["N", 0.0, 0.5, 0.0575], ["N", 0.1667, 0.8333, 0.0575], ["N", 0.0, 0.0, 0.0575], ["N", 0.1667, 0.3333, 0.0575], ["N", 0.3333, 0.6667, 0.0575], ["N", 0.3333, 0.1667, 0.0575], ["N", 0.5, 0.5, 0.0575], ["N", 0.6667, 0.8333, 0.0575], ["N", 0.5, 0.0, 0.0575], ["N", 0.6667, 0.3333, 0.0575], ["N", 0.8333, 0.6667, 0.0575], ["N", 0.8333, 0.1667, 0.0575], ["Ga", 0.0, 0.5, 0.0923], ["Ga", 0.1667, 0.8333, 0.0923], ["Ga", 0.0, 0.0, 0.0923], ["Ga", 0.1667, 0.3333, 0.0923], ["Ga", 0.3333, 0.6667, 0.0923], ["Ga", 0.3333, 0.1667, 0.0923], ["Ga", 0.5, 0.5, 0.0923], ["Ga", 0.6667, 0.8333, 0.0923], ["Ga", 0.5, 0.0, 0.0923], ["Ga", 0.6667, 0.3333, 0.0923], ["Ga", 0.8333, 0.6667, 0.0923], ["Ga", 0.8333, 0.1667, 0.0923], ["N", 0.1667, 0.6667, 0.1036], ["N", 0.3333, 1.0, 0.1036], ["N", 0.1667, 0.1667, 0.1036], ["N", 0.3333, 0.5, 0.1036], ["N", 0.5, 0.8333, 0.1036], ["N", 0.5, 0.3333, 0.1036], ["N", 0.6667, 0.6667, 0.1036], ["N", 0.8333, 1.0, 0.1036], ["N", 0.6667, 0.1667, 0.1036], ["N", 0.8333, 0.5, 0.1036], ["N", 0.0, 0.8333, 0.1036], ["N", 1.0, 0.3333, 0.1036], ["Ga", 0.1667, 0.6667, 0.1384], ["Ga", 0.3333, 1.0, 0.1384], ["Ga", 0.1667, 0.1667, 0.1384], ["Ga", 0.3333, 0.5, 0.1384], ["Ga", 0.5, 0.8333, 0.1384], ["Ga", 0.5, 0.3333, 0.1384], ["Ga", 0.6667, 0.6667, 0.1384], ["Ga", 0.8333, 1.0, 0.1384], ["Ga", 0.6667, 0.1667, 0.1384], ["Ga", 0.8333, 0.5, 0.1384], ["Ga", 0.0, 0.8333, 0.1384], ["Ga", 1.0, 0.3333, 0.1384], ["N", 0.0, 0.5, 0.1498], ["N", 0.1667, 0.8333, 0.1498], ["N", 0.0, 0.0, 0.1498], ["N", 0.1667, 0.3333, 0.1498], ["N", 0.3333, 0.6667, 0.1498], ["N", 0.3333, 0.1667, 0.1498], ["N", 0.5, 0.5, 0.1498], ["N", 0.6667, 0.8333, 0.1498], ["N", 0.5, 0.0, 0.1498], ["N", 0.6667, 0.3333, 0.1498], ["N", 0.8333, 0.6667, 0.1498], ["N", 0.8333, 0.1667, 0.1498], ["Ga", 0.0, 0.5, 0.1845], ["Ga", 0.1667, 0.8333, 0.1845], ["Ga", 0.0, 0.0, 0.1845], ["Ga", 0.1667, 0.3333, 0.1845], ["Ga", 0.3333, 0.6667, 0.1845], ["Ga", 0.3333, 0.1667, 0.1845], ["Ga", 0.5, 0.5, 0.1845], ["Ga", 0.6667, 0.8333, 0.1845], ["Ga", 0.5, 0.0, 0.1845], ["Ga", 0.6667, 0.3333, 0.1845], ["Ga", 0.8333, 0.6667, 0.1845], ["Ga", 0.8333, 0.1667, 0.1845], ["N", 0.1667, 0.6667, 0.1959], ["N", 0.3333, 1.0, 0.1959], ["N", 0.1667, 0.1667, 0.1959], ["N", 0.3333, 0.5, 0.1959], ["N", 0.5, 0.8333, 0.1959], ["N", 0.5, 0.3333, 0.1959], ["N", 0.6667, 0.6667, 0.1959], ["N", 0.8333, 1.0, 0.1959], ["N", 0.6667, 0.1667, 0.1959], ["N", 0.8333, 0.5, 0.1959], ["N", 0.0, 0.8333, 0.1959], ["N", 1.0, 0.3333, 0.1959], ["H", 0.3333, 1.0, 0.214], ["H", 0.1667, 0.1667, 0.214], ["H", 0.3333, 0.5, 0.214], ["H", 0.5, 0.8333, 0.214], ["H", 0.6667, 0.6667, 0.214], ["H", 0.6667, 0.1667, 0.214], ["H", 0.8333, 0.5, 0.214], ["H", 0.0, 0.8333, 0.214], ["H", 1.0, 0.3333, 0.214], ["O", 0.4923, 0.0529, 0.9214], ["O", 0.1862, 0.4306, 0.9151], ["Ca", 0.9952, 0.3173, 0.9414], ["Ca", 0.9155, 0.7122, 0.6967], ["Ca", 0.64, 0.0363, 0.8947], ["Ca", 0.1416, 0.1645, 0.7426], ["Ca", 0.8491, 0.8785, 0.7606], ["O", 0.6291, 0.8362, 0.9688], ["O", 0.007, 0.9119, 0.6696], ["Ca", 0.8877, 0.0324, 0.5538], ["Ca", 0.1044, 0.4794, 0.6501], ["B", 0.211, 0.3208, 0.9152], ["O", 0.1104, 0.4761, 0.5751], ["B", 0.3059, 0.305, 0.6929], ["O", 0.6688, 0.9158, 0.53], ["Ca", 0.5518, 0.3634, 0.554], ["O", 0.2729, 0.534, 0.7652], ["Ca", 0.0009, 0.598, 0.6007], ["Ca", 0.2311, 0.7208, 0.694], ["O", 0.9825, 0.2598, 0.6657], ["O", 0.3444, 0.2649, 0.6716], ["O", 0.4403, 0.7944, 0.7152], ["O", 0.6621, 0.585, 0.6674], ["O", 0.7791, 0.8127, 0.5749], ["O", 0.0784, 0.2945, 0.7712], ["Ca", 0.7186, 0.9415, 0.7155], ["O", 0.038, 0.1223, 0.8388], ["O", 0.4073, 0.4181, 0.7053], ["O", 0.7323, 0.1398, 0.7025], ["O", 0.1728, 0.2202, 0.7011], ["Ca", 0.2092, 0.0465, 0.5552], ["O", 0.338, 0.3409, 0.9237], ["Ca", 0.3268, 0.5919, 0.6019], ["O", 0.3771, 0.7164, 0.9682], ["B", 0.694, 0.6272, 0.7306], ["Ca", 0.436, 0.1402, 0.6467], ["O", 0.8702, 0.0123, 0.7929], ["O", 0.7093, 0.7837, 0.9177], ["Ca", 0.4701, 0.7166, 0.7521], ["Ca", 0.9955, 0.926, 0.6024], ["O", 0.1105, 0.1533, 0.5759], ["O", 0.4407, 0.1361, 0.5732], ["Ca", 0.746, 0.139, 0.6618], ["Ca", 0.5076, 0.6647, 0.6918], ["O", 0.3363, 0.9374, 0.6724], ["Ca", 0.578, 0.0515, 0.5556], ["O", 0.8356, 0.1552, 0.9679], ["O", 0.6714, 0.2716, 0.5317], ["O", 0.698, 0.3669, 0.9657], ["Ca", 0.6642, 0.1629, 0.9476], ["Ca", 0.9673, 0.2461, 0.7047], ["B", 0.5057, 0.837, 0.9683], ["Ca", 0.081, 0.14, 0.6525], ["O", 0.0016, 0.2316, 0.5249], ["O", 0.2226, 0.7111, 0.6205], ["O", 0.1209, 0.7998, 0.9661], ["Ca", 0.3396, 0.5209, 0.9468], ["O", 0.7465, 0.5811, 0.9265], ["O", 0.6656, 0.5629, 0.5247], ["Ca", 0.5217, 0.3576, 0.9437], ["Ca", 0.8004, 0.4953, 0.6476], ["Ca", 0.8811, 0.3763, 0.5551], ["O", 0.1122, 0.8149, 0.572], ["O", 0.5064, 0.9635, 0.9698], ["Ca", 0.8362, 0.135, 0.7656], ["O", 0.6453, 0.2771, 0.6627], ["O", 0.003, 0.5728, 0.5303], ["Ca", 0.1131, 0.8166, 0.6463], ["Ca", 0.2073, 0.6818, 0.5548], ["O", 0.7715, 0.0513, 0.8651], ["Ca", 0.6682, 0.2632, 0.6052], ["O", 0.981, 0.9791, 0.9662], ["Ca", 0.8216, 0.9919, 0.831], ["Ca", 0.4754, 0.3709, 0.7427], ["Ca", 0.2253, 0.9237, 0.7482], ["O", 0.5484, 0.6999, 0.6211], ["O", 0.924, 0.0847, 0.7334], ["O", 0.3274, 0.6068, 0.6674], ["O", 0.781, 0.1503, 0.5761], ["O", 0.3319, 0.2449, 0.5309], ["O", 0.0026, 0.9407, 0.5314], ["Ca", 0.4993, 0.0267, 0.7061], ["Ca", 0.6671, 0.5952, 0.6003], ["O", 0.3606, 0.1505, 0.9658], ["Ca", 0.2232, 0.3702, 0.5545], ["O", 0.7696, 0.7586, 0.7204], ["O", 0.3053, 0.3323, 0.7676], ["O", 0.0915, 0.9834, 0.7661], ["O", 0.1719, 0.3291, 0.9662], ["Ca", 0.7794, 0.8134, 0.6513], ["O", 0.7805, 0.4911, 0.575], ["O", 0.8947, 0.3918, 0.6209], ["O", 0.8944, 0.7055, 0.6218], ["O", 0.7047, 0.5158, 0.7219], ["O", 0.4454, 0.8264, 0.5741], ["O", 0.6056, 0.6084, 0.7492], ["O", 0.0156, 0.6145, 0.6698], ["O", 0.3721, 0.1213, 0.7265], ["Ca", 0.9924, 0.2591, 0.6039], ["O", 0.5389, 0.3711, 0.6194], ["O", 0.2227, 0.3731, 0.6229], ["O", 0.8908, 0.0266, 0.6232], ["O", 0.0108, 0.4879, 0.9659], ["O", 0.2231, 0.0349, 0.6216], ["O", 0.1003, 0.1842, 0.9129], ["O", 0.5465, 0.0321, 0.623], ["B", 0.2204, 0.3964, 0.7686], ["Ca", 0.892, 0.708, 0.5536], ["Ca", 0.9151, 0.6032, 0.955], ["Ca", 0.4437, 0.4851, 0.6454], ["Ca", 0.0975, 0.1383, 0.799], ["Ca", 0.446, 0.8189, 0.648], ["O", 0.5066, 0.5072, 0.9665], ["Ca", 0.3266, 0.9463, 0.9469], ["Ca", 0.9916, 0.164, 0.8752], ["Ca", 0.3209, 0.2564, 0.6019], ["Ca", 0.5467, 0.7134, 0.5546], ["Ca", 0.8166, 0.9801, 0.944], ["Ca", 0.3367, 0.9272, 0.599], ["O", 0.8044, 0.1448, 0.9206], ["O", 0.1255, 0.8191, 0.7152], ["O", 0.6421, 0.8795, 0.671], ["B", 0.7251, 0.6813, 0.9218], ["Ca", 0.6718, 0.9303, 0.6039], ["O", 0.4377, 0.4838, 0.5731], ["Ca", 0.1744, 0.1465, 0.9491], ["Ca", 0.2047, 0.0186, 0.6941], ["O", 0.6603, 0.9244, 0.7548], ["O", 0.3382, 0.624, 0.5314], ["Ca", 0.5889, 0.3889, 0.6894]]}, "definitions": "The barrier for holes is the channel's valence edge less the insulator's, and that for electrons is the insulator's conduction edge less the channel's. By our own rule, the glass's valence edge passes over one filled level for every 20 anions, which in oxides usually puts it 0.2 to 0.7 eV under the highest, and with nitrogen can put it further. Its conduction edge passes over up to as many empty levels that are spread over fewer than ten atoms.", "run_times": ["r²SCAN and HSE06 on the channel's crystal (4 atoms): 11 s on 16 vCPUs (Intel Xeon).", "melt, quench and vibrations of the glass with PET-MAD, 6 runs (115 atoms): 970 to 2,468 s each on 4 vCPUs (AMD EPYC, Intel Xeon).", "r²SCAN relaxation of the glass in the DFT code, 6 runs (115 atoms): 126 to 881 s each on 16 vCPUs (AMD EPYC).", "levels of the glass in the DFT code, once with HSE06 and twice with dielectric-dependent PBE0, 6 runs (115 atoms): 357 to 658 s each on 16 vCPUs (AMD EPYC, Intel Xeon).", "melt and quench of the insulator on the channel with PET-MAD, 10 runs (298 atoms): 792 to 4,414 s each on 16 vCPUs (AMD EPYC, Intel Xeon).", "r²SCAN relaxation of the stack in the DFT code, 10 runs (388 atoms): 609 to 1,426 s each on 16 vCPUs (AMD EPYC, Intel Xeon)."]}